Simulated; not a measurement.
{"reaction": "Nb(OEt)5 + SiH4 → NbH(OEt)4 + SiH3(OEt)", "what": "Exchange of OEt in pentaethoxoniobium with SiH4, giving the hydride and SiH3–OEt, in the gas", "ligands": {"OEt": "ethoxo"}, "about": "Each species is calculated as one uncharged molecule in vacuum, in its lowest form found, whatever its form in a real solid, liquid or vapour. Molecules are chosen to fill series, and some have never been made.", "series": ["Exchange of X in NbX5 with SiH4, giving the hydride and SiH3–X, in the gas", "Exchange of OEt in Nb(OEt)5 with a co-reactant, in the gas"], "method": {"program": "The DFT code, in Gaussian basis sets, with all electrons and scalar relativity (X2C).", "structures": "Shapes, conformers and spins were searched with the learned potential OrbMol-v2. The lowest few of each spin were then relaxed in PBE0-D3(BJ), which also gave the harmonic vibrations. That used x2c-TZVPPall on C and H, and the energies' basis on other atoms.", "energies": "Single points on those structures, each with a search for lower electronic states, in x2c-TZVPPall (quadruple zeta from K on) with added diffuse functions, and with no counterpoise correction. Open shells are unrestricted, and so is a singlet where that lowers it. Each species has the spin that is lowest in ωB97M-V, which is the main method. ωB97M(2) is a double hybrid.", "CCSD(T)": "On restricted Hartree–Fock orbitals, in x2c-TZVPPall, plus MP2's change on going to x2c-QZVPPall with added diffuse functions. Hf to Hg instead have cc-pwCVTZ-PP and cc-pwCVQZ-PP, with core potentials. The valence is correlated, with any shells just under it, and the rest is frozen. It isn't extrapolated to a complete basis.", "thermal_terms": "An ideal gas at 1 bar, of rigid rotors with PBE0-D3(BJ)'s unscaled harmonic vibrations. The entropy of modes under about 100 cm⁻¹ is damped by Grimme's formula. Only one conformer counts, so entropies and free energies of floppy molecules are rough. All the methods share these terms, and the spin–orbit shift.", "charges_and_bond_orders": "Intrinsic charges and spin populations come from the DFT code's own form of intrinsic atomic orbitals, and bond orders are Wiberg–Mayer indices in similar orbitals.", "spin_orbit_coupling": "Its shift is that of self-consistent two-component PBE0, in a triple-zeta basis with spin–orbit core potentials on heavy atoms. A light degenerate radical has its first-order lowering instead, and a free F, Cl or Br atom has its hydride's shift plus that lowering (an atom's from the DFT code's built-in PBE atom)."}, "check_against_measurements": "This reaction counts as unchecked, as the check had too few cases like it. On 30 measured exchange enthalpies (nearly all the mean, per ligand, of replacing all of a centre's halides, methyls or hydrides with HF or water), ωB97M-V is off by a mean of 5 kJ/mol (11%), and passes the marks that were set beforehand.", "check_of_the_search": "Of 139 random reactions that were searched again, with 2.5 times the effort and other random starts, 0 of 263 species and 2 of 32 saddles came out over 4 kJ/mol lower. The largest fall in a barrier was 41 kJ/mol (13%). The reaction enthalpies moved by a mean of 0.1 kJ/mol (0.04%). That leaves out 1 whose repeat hadn't ended.", "products_less_reactants": {"enthalpy_at_298_K_kJ_per_mol": {"ωB97M-V": 37.4, "PBE0-D3(BJ)": 39.8, "r²SCAN-D4": 45.9, "ωB97M(2)": 43.1, "CCSD(T)": 40.7}, "agreement": "The 5 values agree on its sign. They span 8 kJ/mol, or 23% of ωB97M-V's.", "its_parts_kJ_per_mol": {"ωB97M-V electronic energy": 35.8, "spin–orbit shift": -0.1, "PBE0-D3(BJ) zero-point energy": 4.6, "heating to 298 K": -2.9}, "PBE0-D3(BJ)_entropy_at_298_K_J_per_mol_K": 40, "ωB97M-V_Gibbs_energy_at_1_bar_kJ_per_mol": {"298 K": 26, "500 K": 17, "700 K": 8}, "D3(BJ)_dispersion's_part_of_PBE0's_value_kJ_per_mol": 9.4}, "barrier": {"path": "One step, in the reactant's spin, in which one molecule of silane passes a hydrogen to the centre and takes the ligand, through a four-membered ring. No other mechanism was searched, and one may be faster.", "search": "It's the lowest found in 128 tries with the learned potential OrbMol-v2, refined in PBE0-D3(BJ). Only the potential's own saddle, which lies close by, was followed downhill to both sides.", "check_against_measurements": "This kind of step is unchecked, as the check had no such case. A check on 9 measured activation energies (of β-hydride elimination from alkyls of B, Al and Ga, and of the decay of SiH4, Si2H6 and GeH4) missed its marks, as only 5 gave a saddle in PBE0. With ωB97M-V added for such saddles, 9 of the same cases give one, and ωB97M-V is off by a mean of 10 kJ/mol (6.3%), and most on Si2H6, whose saddle lies under its products. Its changes between like molecules are 83% off, and too few are clear for a verdict.", "notes": ["In enthalpy the saddle lies below the separate products, so parting those takes more than this barrier."], "from_the_separate_reactants_to_the_saddle_without_tunnelling": {"enthalpy_at_298_K_kJ_per_mol": {"ωB97M-V": 24.6, "PBE0-D3(BJ)": 18.8, "r²SCAN-D4": 24.6, "ωB97M(2)": 26.3}, "agreement": "The 4 values agree on its sign. They span 7 kJ/mol, or 30% of ωB97M-V's.", "its_parts_kJ_per_mol": {"ωB97M-V electronic energy": 18.7, "spin–orbit shift": 0.0, "PBE0-D3(BJ) zero-point energy": 10.8, "heating to 298 K": -5.0}, "PBE0-D3(BJ)_entropy_at_298_K_J_per_mol_K": -168, "ωB97M-V_Gibbs_energy_at_1_bar_kJ_per_mol": {"298 K": 75, "500 K": 108, "700 K": 142}, "D3(BJ)_dispersion's_part_of_PBE0's_value_kJ_per_mol": -25.9}, "saddle_in_PBE0-D3(BJ)": {"imaginary_wavenumber_cm⁻¹": 173, "breaking": [{"bond": "Si–H", "length_Å": 1.606, "order": 0.59}, {"bond": "Nb–O", "length_Å": 2.14, "order": 0.4}], "forming": [{"bond": "Nb–H", "length_Å": 2.031, "order": 0.21}, {"bond": "O–Si", "length_Å": 1.863, "order": 0.41}], "moving_hydrogen's_intrinsic_charge_e": -0.24, "centre's_intrinsic_charge_e": 1.73, "atoms_Å": "Nb 0.000 0.000 0.000; C -3.470 -1.835 1.214; C -3.085 -0.889 0.101; O -1.770 -1.150 -0.351; H -4.481 -1.618 1.565; H -3.442 -2.869 0.869; H -2.785 -1.738 2.059; H -3.764 -1.003 -0.752; H -3.140 0.150 0.436; C 1.401 -3.722 0.553; C 0.359 -2.885 1.262; O 0.529 -1.526 0.998; H 2.405 -3.449 0.881; H 1.334 -3.578 -0.527; H 1.245 -4.781 0.767; H 0.427 -3.035 2.345; H -0.646 -3.187 0.949; C -1.798 1.127 3.578; C -0.476 0.812 2.917; O -0.574 0.948 1.523; H -2.114 2.143 3.339; H -2.573 0.437 3.240; H -1.709 1.038 4.662; H -0.149 -0.206 3.159; H 0.299 1.500 3.273; C 3.598 0.532 1.252; C 3.070 -0.053 -0.038; O 1.793 0.449 -0.327; H 3.633 1.621 1.195; H 2.955 0.248 2.087; H 4.606 0.163 1.452; H 3.730 0.197 -0.875; H 3.017 -1.145 0.036; C -0.619 1.365 -3.677; C -1.464 1.453 -2.426; O -0.715 1.170 -1.284; H -1.219 1.616 -4.554; H 0.221 2.058 -3.619; H -0.228 0.355 -3.808; H -2.309 0.755 -2.486; H -1.882 2.459 -2.313; Si -1.323 -2.042 -1.925; H 0.060 -1.319 -1.543; H -1.220 -3.414 -1.363; H -0.704 -2.213 -3.300; H -2.717 -1.736 -2.404"}}, "rates": {"method": "Transition-state theory for this one path, with no tunnelling or recrossing, for a free precursor molecule in 100 Pa of the co-reactant. It's capped where the step or its reverse would outrun the collisions of hard spheres 5 Å across. It's the forward rate alone, in the high-pressure limit, so a small molecule at a reactor's pressure can be far slower, and a surface far faster. The rates aren't checked against measurements, and an error of 10 kJ/mol changes one 8-fold at 300 °C. The methods share their entropies, whose error can be tenfold too, and isn't in the spread.", "200 °C": {"log10_of_the_rate_per_s": {"ωB97M-V": -1.5, "PBE0-D3(BJ)": -0.8, "r²SCAN-D4": -1.5, "ωB97M(2)": -1.7}, "spread_across_methods_in_powers_of_ten": 0.8, "in_ωB97M-V": {"set_by": "the saddle", "ΔH_kJ_per_mol": 24, "log10_of_the_prefactor_of_exp(−ΔH/RT)_per_s": 1.2}}, "300 °C": {"log10_of_the_rate_per_s": {"ωB97M-V": -0.9, "PBE0-D3(BJ)": -0.4, "r²SCAN-D4": -0.9, "ωB97M(2)": -1.1}, "spread_across_methods_in_powers_of_ten": 0.7, "in_ωB97M-V": {"set_by": "the saddle", "ΔH_kJ_per_mol": 25, "log10_of_the_prefactor_of_exp(−ΔH/RT)_per_s": 1.3}}, "400 °C": {"log10_of_the_rate_per_s": {"ωB97M-V": -0.5, "PBE0-D3(BJ)": -0.1, "r²SCAN-D4": -0.5, "ωB97M(2)": -0.6}, "spread_across_methods_in_powers_of_ten": 0.6, "in_ωB97M-V": {"set_by": "the saddle", "ΔH_kJ_per_mol": 25, "log10_of_the_prefactor_of_exp(−ΔH/RT)_per_s": 1.4}}}, "species": [{"species": "Nb(OEt)5", "name": "pentaethoxoniobium", "formula": "C10H25NbO5", "spin": "singlet", "starts_relaxed": {"by the learned potential": 56, "by DFT, until clearly higher": 2}, "in_PBE0-D3(BJ)": {"bonds_to_the_centre": [{"ligand": "OEt", "count": 3, "distances_Å": {"Nb–O": 1.913}, "bond_order": 0.89, "relaxed_force_constant_N_per_m": 302, "ligand's_intrinsic_charge_e": -0.38}, {"ligand": "OEt", "count": 2, "distances_Å": {"Nb–O": 1.888}, "bond_order": 0.94, "relaxed_force_constant_N_per_m": 356, "ligand's_intrinsic_charge_e": -0.35}], "angles_degrees": {"O–Nb–O": [85, 86, 89, 90, 93, 97, 119, 122, 171]}, "centre's_charge_e": {"intrinsic": 1.8, "Bader": 2.86}, "dipole_moment_D": 1.21, "highest_filled_level_eV": -7.56, "orbital_gap_eV": 6.63, "zero_point_energy_kJ_per_mol": 923.7, "entropy_at_298_K_J_per_mol_K": 681, "strongest_harmonic_infrared_bands_[cm⁻¹,km/mol]": [[596, 420], [1103, 307], [1138, 629], [1165, 757], [3126, 208]], "atoms_Å": "Nb 0.000 0.000 0.000; C -3.704 -0.780 -0.136; C -2.577 -1.250 -1.029; O -1.363 -1.303 -0.326; H -4.650 -0.770 -0.682; H -3.811 -1.440 0.727; H -3.509 0.230 0.230; H -2.788 -2.256 -1.406; H -2.476 -0.586 -1.895; C 1.273 -3.388 2.100; C 0.250 -2.276 2.166; O 0.613 -1.214 1.343; H 2.256 -3.027 2.408; H 1.351 -3.773 1.081; H 0.986 -4.212 2.757; H 0.151 -1.919 3.199; H -0.734 -2.645 1.847; C -1.316 0.999 3.433; C -0.020 1.344 2.736; O -0.182 1.348 1.343; H -2.100 1.707 3.158; H -1.647 -0.003 3.152; H -1.190 1.027 4.518; H 0.763 0.630 3.016; H 0.318 2.342 3.036; C 3.726 0.108 0.165; C 2.865 -0.723 -0.758; O 1.612 -0.120 -0.974; H 3.869 1.110 -0.241; H 3.258 0.192 1.147; H 4.706 -0.358 0.292; H 3.346 -0.840 -1.734; H 2.715 -1.723 -0.335; C -1.218 3.308 -2.276; C -1.732 2.304 -1.270; O -0.868 1.216 -1.168; H -1.902 4.156 -2.349; H -0.237 3.679 -1.976; H -1.125 2.852 -3.263; H -2.729 1.952 -1.565; H -1.825 2.767 -0.279"}}, {"species": "SiH4", "name": "silane", "formula": "H4Si", "smiles": "[SiH4]", "spin": "singlet"}, {"species": "NbH(OEt)4", "name": "tetraethoxohydridoniobium", "formula": "C8H21NbO4", "spin": "singlet", "starts_relaxed": {"by the learned potential": 48, "by DFT, until clearly higher": 2}, "in_PBE0-D3(BJ)": {"bonds_to_the_centre": [{"ligand": "H", "count": 1, "distances_Å": {"Nb–H": 1.773}, "bond_order": 0.8, "relaxed_force_constant_N_per_m": 170, "ligand's_intrinsic_charge_e": -0.28}, {"ligand": "OEt", "count": 3, "distances_Å": {"Nb–O": 1.89}, "bond_order": 0.93, "relaxed_force_constant_N_per_m": 348, "ligand's_intrinsic_charge_e": -0.35}, {"ligand": "OEt", "count": 1, "distances_Å": {"Nb–O": 1.88}, "bond_order": 1.01, "relaxed_force_constant_N_per_m": 383, "ligand's_intrinsic_charge_e": -0.29}], "angles_degrees": {"H–Nb–O": [78, 79, 118, 119], "O–Nb–O": [93, 94, 97, 98, 124, 157]}, "centre's_charge_e": {"intrinsic": 1.6, "Bader": 2.66}, "dipole_moment_D": 1.78, "highest_filled_level_eV": -7.2, "orbital_gap_eV": 6.45, "zero_point_energy_kJ_per_mol": 758.9, "entropy_at_298_K_J_per_mol_K": 601, "strongest_harmonic_infrared_bands_[cm⁻¹,km/mol]": [[582, 278], [1136, 324], [1151, 258], [1162, 638], [1747, 285]], "atoms_Å": "Nb 0.000 0.000 0.000; H 1.465 0.202 -0.979; C 1.689 -0.231 3.657; C 0.358 0.147 3.049; O 0.183 -0.497 1.814; H 1.755 -1.311 3.794; H 2.507 0.084 3.007; H 1.816 0.251 4.629; H -0.462 -0.152 3.712; H 0.294 1.233 2.909; C -3.233 1.596 0.616; C -2.517 1.541 -0.715; O -1.653 0.433 -0.803; H -3.921 2.444 0.642; H -2.518 1.716 1.433; H -3.805 0.682 0.786; H -1.938 2.458 -0.868; H -3.239 1.459 -1.533; C 2.621 2.610 1.014; C 1.419 2.792 0.115; O 0.450 1.810 0.349; H 2.332 2.666 2.065; H 3.082 1.638 0.831; H 3.365 3.386 0.820; H 0.959 3.772 0.286; H 1.726 2.748 -0.935; C 2.142 -3.107 -0.456; C 1.062 -2.593 -1.382; O 0.190 -1.728 -0.716; H 2.745 -2.279 -0.080; H 2.800 -3.801 -0.984; H 1.702 -3.625 0.397; H 0.471 -3.424 -1.781; H 1.509 -2.065 -2.232"}}, {"species": "SiH3(OEt)", "name": "ethoxysilane", "formula": "C2H8OSi", "spin": "singlet", "starts_relaxed": {"by the learned potential": 24, "by DFT, until clearly higher": 2}, "in_PBE0-D3(BJ)": {"bonds_to_the_centre": [{"ligand": "H", "count": 1, "distances_Å": {"Si–H": 1.479}, "bond_order": 0.95, "relaxed_force_constant_N_per_m": 290, "ligand's_intrinsic_charge_e": -0.13}, {"ligand": "H", "count": 2, "distances_Å": {"Si–H": 1.489}, "bond_order": 0.91, "relaxed_force_constant_N_per_m": 276, "ligand's_intrinsic_charge_e": -0.16}, {"ligand": "OEt", "count": 1, "distances_Å": {"Si–O": 1.642}, "bond_order": 0.79, "relaxed_force_constant_N_per_m": 470, "ligand's_intrinsic_charge_e": -0.45}], "angles_degrees": {"H–Si–H": [108, 110], "H–Si–O": [107, 111]}, "centre's_charge_e": {"intrinsic": 0.91, "Bader": 2.86}, "dipole_moment_D": 1.12, "highest_filled_level_eV": -8.11, "orbital_gap_eV": 7.93, "zero_point_energy_kJ_per_mol": 250.7, "entropy_at_298_K_J_per_mol_K": 325, "strongest_harmonic_infrared_bands_[cm⁻¹,km/mol]": [[950, 127], [983, 171], [1154, 235], [2196, 240], [2253, 104]], "atoms_Å": "Si 0.000 0.000 0.000; H -1.340 -0.482 -0.400; H 0.395 -0.595 1.307; H 1.016 -0.402 -1.012; C 0.594 3.884 0.494; C 1.006 2.434 0.476; O -0.103 1.635 0.109; H 0.242 4.193 -0.491; H -0.212 4.043 1.212; H 1.439 4.516 0.775; H 1.826 2.281 -0.238; H 1.372 2.130 1.465"}}], "run_times": ["search over shapes, conformers and spins, with the learned potential OrbMol-v2, 4 runs (5 to 41 atoms): 10 to 831 s each on 4 vCPUs (AMD EPYC).", "PBE0-D3(BJ) relaxations and vibrations, in the DFT code, 2 runs (34 to 41 atoms): 439 to 675 s each on 16 vCPUs (AMD EPYC).", "single points in four functionals, with PBE0's charges and bond orders, in the DFT code, 3 runs (34 to 46 atoms): 164 to 819 s each on 16 vCPUs (AMD EPYC, Intel Xeon).", "PBE0-D3(BJ) relaxations and vibrations, in the DFT code, 2 runs (5 to 12 atoms): 10 to 27 s each on 4 vCPUs (AMD EPYC).", "single points in four functionals, with PBE0's charges and bond orders, in the DFT code, 2 runs (5 to 12 atoms): 12 to 29 s each on 4 vCPUs (AMD EPYC).", "PBE0 single points without and with spin–orbit coupling, in the DFT code, 3 runs (34 to 46 atoms): 22 to 94 s each on 16 vCPUs (AMD EPYC, Intel Xeon).", "CCSD(T) in a triple-zeta basis, and MP2 in a quadruple-zeta one, in the DFT code, 2 runs (34 to 41 atoms): 69 to 178 s each on one H200.", "PBE0 single points without and with spin–orbit coupling, in the DFT code, 2 runs (5 to 12 atoms): 2 to 5 s each on 4 vCPUs (AMD EPYC).", "CCSD(T) in a triple-zeta basis, and MP2 in a quadruple-zeta one, in the DFT code (5 atoms): 5 s on 4 vCPUs (AMD EPYC).", "CCSD(T) in a triple-zeta basis, and MP2 in a quadruple-zeta one, in the DFT code (12 atoms): 21 s on 8 vCPUs (AMD EPYC).", "search for the saddle point, with the learned potential OrbMol-v2, 2 runs (46 atoms): 1,994 to 6,308 s each on 4 vCPUs (AMD EPYC).", "PBE0-D3(BJ) saddle search and vibrations, in the DFT code (46 atoms): 711 s on 16 vCPUs (AMD EPYC)."]}